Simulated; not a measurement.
{"formula": "ScAg4In", "space_group": "F-43m", "property": "optical response and colour of a metal", "method": {"name": "r²SCAN", "program": "dft", "known_error": "In our tests on 21 metals, its reflectance near 633 nm missed the measured one by 4 percentage points in the median, but by 19 to 28 in copper, TiN and AuAl₂, and in an earlier test by 38 in VN."}, "notes": ["The spectrum is that of independent particles, without local fields or spin–orbit coupling. The free electrons' damping isn't calculated, but taken as 0.1 eV. The transitions between bands are smeared by 0.1 eV, and their lifetimes, which would smooth peaks and dips, are left out.", "A reflectance is a flat surface's at normal incidence, and the colour is that of its mirror reflection in daylight. They and ε are means over polarisations. The film is free-standing and has that mean ε, and the sunlight is AM1.5G. The sphere is far smaller than the wavelength, and a value for a range is a mean over photon energy.", "r²SCAN puts the filled d bands of Ag too high, so any transitions from them begin too low, in a true metal by some tenths of an eV.", "The lowest plasmon is taken as the first energy at which ε₁ rises through zero with an ε₂ under 2, or under 5 if that zero is sharp. The strongest peak of energy loss can lie far higher. Over 8 eV ε₁ often grazes zero, so the plasmon can be many eV wide, and another zero could have counted. Its energy hasn't been tested against measurement."], "structure": {"cell": {"a": 7.719}, "sites": [["Sc", "4a", 0, 0, 0], ["Ag", "16e", 0.6253, 0.6253, 0.6253], ["In", "4c", 0.25, 0.25, 0.25]], "relaxed_in": "r²SCAN", "starting_structure": "a calculated one from the Alexandria database"}, "values": {"unscreened_plasma_energy_of_free_electrons_eV": 1.58, "lowest_plasmon_eV": 9.17, "interband_onset_eV": null, "reflectance_percent": {"450 nm": 67, "550 nm": 68, "633 nm": 71, "650 nm": 72}, "permittivity_at_633_nm": {"ε1": -16, "ε2": 23}, "interband_ε2": {"0.5 eV": 31, "0.75 eV": 45, "1 eV": 104, "1.25 eV": 77, "1.5 eV": 58, "2 eV": 22, "3 eV": 11, "5 eV": 4.6}, "plasmonic_quality_−ε1/ε2_at_633_nm": 0.68, "colour_CIELAB": {"L*": 86, "a*": 0, "b*": 1, "C*": 1}, "sunlight_absorbed_by_an_opaque_piece_percent": 29, "daylight_through_a_10_nm_film_percent": 18, "absorption_of_a_small_sphere_in_water_um2_per_um3": {"400 to 700 nm": 13, "700 to 1350 nm": 2.1}, "mean_interband_ε2_from_800_to_2500_nm": 68}, "ground_state": {"method": "r²SCAN", "program": "dft", "energy_above_hull_meV_per_atom": 88, "magnetic_order": "none"}, "notes_on_the_results": {"notes": ["The mean ε₁ first rises through zero at 0.16 eV, but with an ε₂ of 41 that is too damped to count as a plasmon. The lowest zero that is sharp, or has little loss, is the plasmon at 9.17 eV.", "Up to 8 eV, the mean ε₂ of the transitions between bands has local peaks of 104 at 1.0 eV and 5.9 at 5.3 eV. It is already over 1 at 0.3 eV, the lowest energy that is looked at, so no onset is given. A clear window, in which it stays under 1 just above the plasmon, is looked for only where the plasmon lies under 5 eV.", "Between 0.5 and 5 eV, a small sphere of it in water absorbs with its most prominent peak at 4.33 eV, where its cross-section for each volume is 111 μm² per μm³ and ε is −2.5 + 3.9i. The sphere's plasmon needs ε₁ near −3.5 and a small ε₂."]}, "run_times": {"this_property": ["r²SCAN single point with independent-particle optics (6 atoms, 8×8×8 k-mesh, 90 bands, k·p interpolation between the k-points): 41 s on 4 vCPUs (Intel Xeon)."]}}